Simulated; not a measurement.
{"formula": "C5H18CeClO10", "space_group": "P-1", "property": "relaxed structure and formation energy", "method": {"name": "r²SCAN+rVV10", "program": "dft", "known_error": "On molecular and organic crystals with hydrogen in our tests, none with a Hubbard U, it put 14 formation energies 0.1 eV per atom below their measured enthalpies, and made volumes 5% too small, on average."}, "notes": ["The hull is built from a list of measured and predicted phases of these elements, in the same method. Most of those were relaxed by a learned potential and then loosely by DFT, which in a few left the potential's cell as it was.", "The formation energy leaves out zero-point energy, which matters with so much hydrogen.", "An organic compound can lie far above the hull and still keep, since its bonds change only over high barriers.", "The groups are judged by their atoms' distances, and leave out bonds to metals.", "A label such as H1 counts that element's sites, in the structure's order.", "The formation energy is relative to fcc Ce, H₂ molecules, graphite, O₂ molecules and Cl₂ molecules.", "Our list of phases has no other structure of this formula, so none was compared.", "r²SCAN leaves the 4f electron of trivalent Ce at the Fermi level, which can make an insulator a metal. A partly filled 4f shell has several states in r²SCAN, and a calculation can end in one that is up to 0.1 eV per atom above the lowest.", "r²SCAN+rVV10 can choose the wrong magnetic order, or give one to a crystal that really has none.", "The moment on Ce is the spin alone, without the orbital moment, which opposes the spin and is usually larger."], "caution": "Some of these results are doubtful; see the notes after them.", "structure": {"cell": {"a": 7.839, "b": 8.603, "c": 10.346, "alpha": 110.27, "beta": 95.92, "gamma": 103.27}, "sites": [["Ce", "2i", 0.0247, 0.0732, 0.2128], ["H", "2i", 0.0274, 0.4997, 0.2669], ["H", "2i", 0.0447, 0.2421, 0.6987], ["H", "2i", 0.0213, 0.338, 0.5147], ["H", "2i", 0.1189, 0.4399, 0.9174], ["H", "2i", 0.1976, 0.6601, 0.3328], ["H", "2i", 0.2063, 0.4197, 0.4865], ["H", "2i", 0.2313, 0.2029, 0.6898], ["H", "2i", 0.2658, 0.5786, 0.0796], ["H", "2i", 0.3001, 0.7887, 0.6592], ["H", "2i", 0.3183, 0.9383, 0.3252], ["H", "2i", 0.3347, 0.0996, 0.4595], ["H", "2i", 0.3454, 0.9843, 0.6837], ["H", "2i", 0.3179, 0.5608, 0.7857], ["H", "2i", 0.4293, 0.6495, 0.4999], ["H", "2i", 0.433, 0.4777, 0.8876], ["H", "2i", 0.4493, 0.2175, 0.9209], ["H", "2i", 0.486, 0.6355, 0.6441], ["H", "2i", 0.4466, 0.8582, 0.9655], ["C", "2i", 0.1272, 0.7059, 0.9794], ["C", "2i", 0.2169, 0.566, 0.9727], ["C", "2i", 0.3277, 0.213, 0.0932], ["C", "2i", 0.3707, 0.5805, 0.8939], ["C", "2i", 0.4919, 0.2437, 0.0322], ["O", "2i", 0.0564, 0.7048, 0.8622], ["O", "2i", 0.0711, 0.6218, 0.3335], ["O", "2i", 0.0998, 0.3196, 0.4462], ["O", "2i", 0.1159, 0.1669, 0.7136], ["O", "2i", 0.1304, 0.8164, 0.0972], ["O", "2i", 0.1868, 0.0996, 0.0116], ["O", "2i", 0.2666, 0.8954, 0.7051], ["O", "2i", 0.2697, 0.0354, 0.3625], ["O", "2i", 0.3284, 0.2886, 0.2216], ["O", "2i", 0.381, 0.6157, 0.5725], ["Cl", "2i", 0.4922, 0.7684, 0.3431]], "relaxed_in": "r²SCAN+rVV10", "before_relaxation": {"source": "a measured one from the Crystallography Open Database", "space_group": "P-1", "cell": {"a": 7.932, "b": 8.803, "c": 10.509, "alpha": 110.5, "beta": 95.53, "gamma": 103.44}, "sites": [["Ce", "2i", 0.0255, 0.0718, 0.2106], ["H", "2i", 0.0322, 0.525, 0.2829], ["H", "2i", 0.0405, 0.1784, 0.663], ["H", "2i", 0.0411, 0.3247, 0.4949], ["H", "2i", 0.1324, 0.4629, 0.9241], ["H", "2i", 0.169, 0.6516, 0.3332], ["H", "2i", 0.1922, 0.4069, 0.479], ["H", "2i", 0.2056, 0.1945, 0.7041], ["H", "2i", 0.2631, 0.5879, 0.0677], ["H", "2i", 0.2891, 0.8149, 0.6684], ["H", "2i", 0.301, 0.9508, 0.3325], ["H", "2i", 0.3172, 0.0827, 0.4407], ["H", "2i", 0.3291, 0.9676, 0.6901], ["H", "2i", 0.3305, 0.5805, 0.8008], ["H", "2i", 0.4135, 0.6465, 0.515], ["H", "2i", 0.4268, 0.4967, 0.888], ["H", "2i", 0.4451, 0.2329, 0.9317], ["H", "2i", 0.4561, 0.6356, 0.6271], ["H", "2i", 0.4577, 0.8511, 0.9828], ["C", "2i", 0.1281, 0.7124, 0.9779], ["C", "2i", 0.2189, 0.5759, 0.9723], ["C", "2i", 0.3255, 0.2069, 0.09], ["C", "2i", 0.3741, 0.5902, 0.8956], ["C", "2i", 0.4857, 0.2403, 0.0264], ["O", "2i", 0.0607, 0.7116, 0.8617], ["O", "2i", 0.0695, 0.6213, 0.3339], ["O", "2i", 0.1019, 0.3168, 0.4422], ["O", "2i", 0.1166, 0.1657, 0.7168], ["O", "2i", 0.1262, 0.8181, 0.0947], ["O", "2i", 0.1843, 0.0964, 0.0099], ["O", "2i", 0.2609, 0.897, 0.7019], ["O", "2i", 0.2635, 0.0317, 0.3622], ["O", "2i", 0.3287, 0.2768, 0.2177], ["O", "2i", 0.3789, 0.6166, 0.5697], ["Cl", "2i", 0.4939, 0.7725, 0.3445]]}}, "values": {"formation_energy_eV_per_atom": -1.082, "energy_above_hull_meV_per_atom": 47, "cohesive_energy_eV_per_atom": 4.36, "band_gap_eV": 1.06, "gap_is_direct": true, "least_direct_gap_eV": 1.06, "density_g_per_cm3": 2.2, "volume_Å3_per_atom": 8.92, "magnetic_order": "ferromagnetic", "kind_of_order_is_decided_in_this_method": false, "net_moment_μB_per_formula_unit": 1.0, "covalent_groups_of_non_metals_per_formula_unit": {"H2O": 6, "C5H6O4": 1}, "dimensions_of_bonding": 1, "is_polar": false, "nearest_neighbours_Å": {"H–O": 0.97, "H–C": 1.09, "C–O": 1.25, "H–Cl": 2.1, "Ce–O": 2.46}, "neighbours": {"Ce": "9 O at 2.46 to 2.63 Å", "H1, H2, H9 and H17": "1 O at 0.99 Å, facing 1 O at 1.72 to 1.75 Å (O–H···O 169 to 176°)", "H3 and H6": "1 O at 0.98 Å, facing 1 O at 1.76 to 1.78 Å (O–H···O 166 to 172°)", "H4, H8, H13, H15, H16 and H18": "1 C at 1.09 to 1.10 Å", "H5, H10 and H12": "1 O at 0.97 Å, facing 1 Cl at 2.25 to 2.34 Å (O–H···Cl 154 to 176°)", "H7, H11 and H14": "1 O at 0.97 to 0.98 Å, facing 1 Cl at 2.10 to 2.24 Å (O–H···Cl 164 to 172°)", "C1 and C3": "2 O at 1.25 to 1.28 Å (120 to 124° apart) and 1 C at 1.50 to 1.51 Å", "C2, C4 and C5": "2 H at 1.09 to 1.10 Å (106 to 109° apart) and 2 C at 1.50 to 1.53 Å (C–C–C 110 to 117°)", "O1, O5 and O9": "1 C at 1.25 to 1.28 Å and 1 Ce at 2.48 to 2.63 Å", "O2 and O10": "2 H at 0.97 to 0.99 Å (106° apart)", "O3, O4, O7 and O8": "2 H at 0.97 to 0.99 Å (106 to 108° apart) and 1 Ce at 2.49 to 2.56 Å", "O6": "1 C at 1.28 Å and 2 Ce at 2.46 and 2.60 Å", "Cl": "1 H at 2.10 Å"}, "lowest_mixture_of_other_formulas": [{"formula": "H2O", "space_group": "R-3", "share_of_atoms": 0.686, "formation_energy_eV_per_atom": -1.067, "structure_is_from": "the Materials Project"}, {"formula": "Ce(OH)2Cl", "space_group": "P2_1/m", "share_of_atoms": 0.171, "formation_energy_eV_per_atom": -2.313, "structure_is_by_analogy": true}, {"formula": "C", "share_of_atoms": 0.143}], "energy_above_that_mixture_meV_per_atom": 47}, "measured": ["The calculation began from the structure of COD 2210442 (Rahahlia et al., Acta Crystallographica E, 2006, doi:10.1107/S1600536806030741).", "Measured: volume 9.37 Å³/atom (100 K, diffraction)."], "notes_on_the_results": {"notes": ["DFT reaches this structure both by itself and after a learned potential has taken the relaxation's first steps. No distortion of lower symmetry was looked for, except any that an order of spins or orbitals brings, so the crystal may be unstable against one.", "The lowest orders that were compared lie within 1 meV per magnetic atom of each other, so in this method the crystal would order only below about 10 K, if at all, unless other pairs of spins couple more strongly.", "Through its 9 O, Ce shares an edge with 1 Ce. That count leaves out C and Cl.", "The strongest bonds, judged by their lengths, form chains, separate H₂O groups and single Cl atoms, and the shortest contact between those is H–O at 1.72 Å. Between atoms other than H it is O–O at 2.71 Å.", "The relaxed crystal is itself among the listed phases, and the Materials Project or the COD lists a sample in its space group.", "The magnetic order is undecided, since the lowest states are too close to rank with confidence.", "The band gap is direct, at the zone-boundary point k = (0, 0.5, −0.5). Both edges of the gap belong to the majority spin. The conduction bands are as low at the zone-boundary point k = (0.5, −0.5, 0), to within 0.01 eV. Here k is in the reciprocal axes of the conventional cell.", "Beside the open 4f shell of trivalent Ce, the gap in r²SCAN+rVV10 usually opens at the 4f levels, and one of this size was typically a third of HSE06's in our tests."]}, "run_times": {"relaxation_and_ground_state": ["The learned potential PET-MAD, first guess at the structure, which DFT may not use (70 atoms): 26 s on 4 vCPUs (Intel Xeon).", "r²SCAN+rVV10 single point, 25 runs: from 47 s (70 atoms, 12 k-points, light settings) to 7.5 min (70 atoms, 18 k-points, spin-polarised) on 16 vCPUs (AMD EPYC), summing to 48 min.", "r²SCAN+rVV10 relaxation, 5 runs (spin-polarised): from 7.8 min (70 atoms, 72 k-points, 2 steps) to 22 min (70 atoms, 18 k-points, 24 steps) on 16 vCPUs (AMD EPYC), summing to 68 min.", "r²SCAN+rVV10 single point with band energies, 2 runs (70 atoms, 90 k-points, spin-polarised): 6.2 min (bands at 29 k-points) and 9.3 min (bands at 78 k-points) on 16 vCPUs (AMD EPYC).", "Together these used 35 vCPU-hours."]}}